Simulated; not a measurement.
{"formula": "SrMg2As2", "space_group": "P-3m1", "property": "point defect", "of": {"defect": "Li on Sr's site"}, "method": {"name": "DD-RSH-CAM supercell at one k-point, with the atoms held where r²SCAN+rVV10 left them after a search in PBEsol, and corrected for its size", "program": "VASP 6.6.1, with our DFT code for the band gap and the permittivities, and pydefect 0.10.1 for the correction", "known_error": "Four deep acceptors' levels were 0.4 to 1.2 eV deeper than measured."}, "notes": ["Charges from +1 to −1 were calculated, in a supercell of 50 atoms whose images lie 10.6 Å apart. There, at one mean-value k-point, away from Γ, VASP relaxed nine defect structures with PBEsol, and then, with r²SCAN+rVV10, the best at each charge that the defect held. A relaxation stops, often at its first step in the second functional, once it is predicted to gain under 4 meV more in the first or 8 meV in the second, and that gain is counted. One that runs out of steps may have up to 50 meV left. The size correction (after Kumagai and Oba) uses a static permittivity of 12.4 to 14.2 by axis.", "Only the nearest neighbours are listed, so longer bonds may be left out.", "A shallow level's depth isn't the hybrid's own, since the model takes its mass and permittivity from the study in r²SCAN.", "The remaining notes are on the crystal's structure and ground state.", "The gap in r²SCAN+rVV10 is typically 20 to 30% too narrow, by our tests."], "caution": "Some of these results are doubtful; see the notes after them.", "values": {"host_band_gap_eV": 2.14, "stable_charges": [0, -1], "transition_levels": [{"charges": "0/-1", "above_valence_band_eV": 0.05, "below_conduction_band_eV": 2.09, "kind": "shallow acceptor"}]}, "structure": {"cell": {"a": 4.401, "c": 7.385}, "sites": [["Sr", "1a", 0, 0, 0], ["Mg", "2d", "1/3", "2/3", 0.3715], ["As", "2d", "1/3", "2/3", 0.738]], "relaxed_in": "r²SCAN+rVV10", "starting_structure": "a calculated one from the Materials Project"}, "ground_state": {"method": "r²SCAN+rVV10", "program": "our DFT code", "energy_above_hull_meV_per_atom": 0, "magnetic_order": "none"}, "notes_on_the_results": {"notes": ["VASP then ran DD-RSH-CAM on two of the defect's structures and on the perfect cell, with the atoms held. Those are the states that were stable in r²SCAN or might become so, and the hybrid hasn't tested any other charge. The valence-band top is the perfect cell's highest level, moved by r²SCAN's step from its k-point to the true top, and the gap of 2.1 eV is DD-RSH-CAM's by our DFT code. DD-RSH-CAM's share of exact exchange falls from 100% at short range to 13% at long range, which is the inverse of the crystal's electronic permittivity, and is half way between at 0.4 Å.", "As the Fermi level rises through the gap, the defect's charge goes from 0 to −1. (0/−1) is shallow: no deeper state of its hole was found, and a hydrogen-like model with a calculated band mass of 0.62 free-electron masses binds it by roughly 0.05 eV. No positive state was found to be stable in the gap.", "Counting from the valence-band top, the study from r²SCAN+rVV10's energies, in HSE06's gap of 2.0 eV, has (0/−1) shallow, about 0.05 eV from the valence-band top by a hydrogen-like model.", "At a charge of −1, it has 6 As at 3.16 to 3.21 Å and 6 Mg at 3.66 to 3.71 Å, where Sr had 6 As at 3.19 Å and 6 Mg at 3.74 Å.", "In DD-RSH-CAM some of the charge is in a band at a charge of 0, so that state is left out.", "These further numbers aren't settled. A state at a charge of 0 isn't counted, since some of the charge is in a band. If it is counted, then by DD-RSH-CAM's own states, at 0 and −1, (0/−1) lies 0.26 eV above the valence-band top. The energy of so spread a hole depends on the cell. At its one k-point, the perfect crystal's highest filled level lies 0.13 eV below the valence-band top, and the hole gains up to 0.23 eV by exchange with itself."]}, "run_times": {"this_property": ["Our DFT code, r²SCAN DFPT permittivity and Born charges with their ground state (5 atoms, 144 k-points, 320-point k-mesh for the density and further k-points of its own for the field's response): 38 s on 4 vCPUs (AMD EPYC).", "Our DFT code, RPA@r²SCAN dielectric matrix at one q-point with its ground state (5 atoms, 9 k-points, 1,112 empty bands, 150 eV screening cutoff): 17 s on 16 vCPUs (AMD EPYC).", "Our DFT code, DD-RSH-CAM single point (5 atoms, 75 k-points): 12 s on 16 vCPUs (AMD EPYC).", "Our DFT code, DD-RSH-CAM's screened stand-in single point with band energies (5 atoms, 75 k-points, bands at 4 k-points): 27 s on 16 vCPUs (AMD EPYC).", "Our DFT code, r²SCAN single point, 2 runs (5 atoms): 6 s (75 k-points) and 7 s (375 k-points) on 4 vCPUs (AMD EPYC).", "Our DFT code, r²SCAN single point with band energies, 2 runs (5 atoms, 75 k-points): 7 s (bands at 25 k-points) and 9 s (bands at 69 k-points) on 4 vCPUs (AMD EPYC).", "Our DFT code, HSE06 single point with band energies (5 atoms, 75 k-points, bands at 4 k-points): 20 s on 16 vCPUs (AMD EPYC).", "Our DFT code, r²SCAN single point with band energies (5 atoms, 196 k-points, bands at 4 k-points): 6 s on 4 vCPUs (AMD EPYC).", "Our DFT code, r²SCAN DFPT Γ-point phonons, permittivity and Born charges with their ground state (5 atoms, 144 k-points, 320-point k-mesh for the density and further k-points of its own for the field's response): 20 s on 16 vCPUs (AMD EPYC).", "pydefect, finite-size charge corrections, 9 runs: 2 to 3 s each on 4 vCPUs, summing to 19 s.", "Its runs, timed or not, include those on the perfect crystal, and the semilocal search for the defect's structures."]}}